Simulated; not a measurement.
{"formula": "Sc4AsS2", "space_group": "Cmcm", "property": "surface energy and work function", "of": {"face": "(0 0 1)", "terminations": ["Sc, with S at 0.73 Å, Sc at 1.48 Å and S at 2.22 Å beneath it as cut", "ScAs, with Sc at 1.56 Å beneath it as cut"]}, "method": {"name": "r²SCAN on a slab", "program": "dft", "known_error": "In our r²SCAN tests, work functions were 0.2 eV too low on average and up to 0.7 (37 faces of 16 crystals), and five elements' mean surface energies within 21% of measurement; compounds' are untested."}, "notes": ["The surface stress is rough: in our test on one face of a metal, it went from 0.8 to 1.9 N/m with the mesh and the thickness.", "The cut breaks 22.6 Sc–Sc (3.12 to 3.62 Å), 13.6 Sc–As (2.83 to 3.30 Å) and 4.5 Sc–S (2.48 Å) bonds per nm², for the two new faces together.", "The slab's two sides differ, so its energy and stress are their means, and any pair of numbers is in the order of the terminations.", "The slab is bare and stoichiometric. A learned potential (PET-OMat) chose its cut and starting positions, from which r²SCAN relaxed it, with its middle held. A reconstruction may have been missed, and no other thickness was tried."], "structure": {"cell": {"a": 3.698, "b": 11.968, "c": 12.138}, "sites": [["Sc", "4a", 0, 0, 0], ["Sc", "4c", 0, 0.4445, 0.25], ["Sc", "8f", 0, 0.2705, 0.6216], ["As", "4c", 0, 0.1074, 0.25], ["S", "8f", 0, 0.3648, 0.0612]], "relaxed_in": "r²SCAN", "starting_structure": "a calculated one from the Open Quantum Materials Database", "slab": {"atoms": 14, "thickness_A": 12.1, "surface_cell": {"a": 3.7, "b": 6.26, "gamma": 72.8}}}, "values": {"mean_surface_energy_J_per_m2": 1.22, "work_function_eV": [3.07, 2.97], "mean_tensile_surface_stress_averaged_over_directions_N_per_m": 0.4, "outer_atoms_move_out_from_slab_middle_A": [{"Sc": -0.14}, {"Sc": -0.06, "As": -0.35}]}, "ground_state": {"method": "r²SCAN", "program": "dft", "energy_above_hull_meV_per_atom": 11, "magnetic_order": "none"}, "notes_on_the_results": {"notes": ["Another cut of this face gives 1.11 J/m²."]}, "run_times": {"this_property": ["The learned potential PET-OMat, first guess at the structure, which DFT may not use (14 atoms): 9 s on 4 vCPUs (AMD EPYC).", "The learned potential PET-OMat, screening and relaxations of candidate slabs, 3 runs (at most 112 atoms): from 37 s (1 face) to 8.7 min (14 faces) on 16 vCPUs, summing to 10 min.", "r²SCAN relaxation in a fixed cell (56 atoms, 15 k-points, cell with vacuum, 5 steps): 51 s on 16 vCPUs (AMD EPYC).", "r²SCAN relaxation in a fixed cell (28 atoms, 40 k-points, cell with vacuum, 5 steps): 6 s on one H100 GPU.", "r²SCAN single point, 4 runs: from 1.9 min (14 atoms, 840 k-points) to 4.5 min (28 atoms, 75 k-points, cell with vacuum) on 4 vCPUs, summing to 12 min.", "r²SCAN relaxation in a fixed cell, 2 runs (cell with vacuum): 71 s (14 atoms, 60 k-points, 5 steps) and 98 s (84 atoms, 12 k-points, 6 steps) on 16 vCPUs.", "r²SCAN single point, 4 runs: from 38 s (14 atoms, 135 k-points, cell with vacuum) to 71 s (14 atoms, 900 k-points) on 16 vCPUs, summing to 3.9 min.", "Together these used 5.5 vCPU-hours and 6 s of an H100.", "These runs were for 4 cuts of its faces together."]}}